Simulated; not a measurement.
{"material": "amorphous Ti₃₅Te₆₅ oxide", "family": "optical oxide films and glasses", "design": {"base": "Te", "second": "Ti", "second_percent": 35, "third": null, "third_percent": 0, "fourth": null, "fourth_percent": 0}, "nominal_atomic_percent": {"O": 66.67, "Te": 21.67, "Ti": 11.67}, "method": "One cell of this glass, which learned potentials quenched from the melt and DFT then relaxed. One cell's values scatter about the glass's. Springs kept the hot anions from pairing. So fast a quench leaves more disorder than a real glass has, and the composition may really crystallise or unmix. VASP then calculated the cells in r²SCAN+rVV10 at one k-point, without spin. A cell counts as relaxed if no force is over 0.15 eV/Å. A learned potential proposes how the ions follow a strain or a field, and directions in which it slides are pinned. That can leave one cell's modulus a fifth too high. The moduli are Voigt's averages, an upper bound. Neighbours are counted within 1.32 times the cation's usual distance to its three nearest anions, and their means are over the cations. The mean bond length averages each kind of bond's median. The formation energy is from the elements' crystals and molecules, whose runs had their own cutoff and k-meshes, with no correction. The electrons' responses are plain r²SCAN's. The spectrum is of independent electrons on a finer mesh, with the empty bands raised by HSE06's shift. Tauc's line is fitted where α is 30,000 to 200,000 per cm, and no gap is given where it ends well below the cells' lowest transitions. The index is at 633 nm, from ε∞ in a finite field, with that spectrum's dispersion.", "check_against_measurements": {"summary": "Against measurements on dense films and bulk glasses of oxides and oxynitrides, this method's mean error, and its root-mean-square error in a change, were: density 1% low and 5% (45 cases); Young's modulus 18% low and 21% (29 cases); index 1% high and 3% (34 cases); dielectric constant κ 3% low and 37% (76 cases); Tauc gap 13% low and 23% (31 cases, and 1 with no value). Over amorphous materials of all sorts, they were 1% high and 2% for 50 bond lengths, and 1% high and 13% for 53 coordination numbers. No formation energy or thermal conductivity was compared.", "properties": {"density": {"bar": "met", "least_change_taken_as_resolved": "12%"}, "Young's modulus": {"bar": "missed, with an error in a change of 21% (23% among films), against a bar of 11% and 64% for predicting no change", "least_change_taken_as_resolved": "26%"}, "refractive index": {"bar": "missed, with an error in a change of 4.1% among films, against a bar of 3.5% and 19% for predicting no change", "least_change_taken_as_resolved": "7%"}, "dielectric constant κ": {"bar": "missed, with an error in a change of 37% (45% among films), against a bar of 15% and 90% for predicting no change", "least_change_taken_as_resolved": "57%"}, "Tauc gap": {"bar": "missed, with an error in a change of 23%, against a bar of 9% and 39% for predicting no change", "least_change_taken_as_resolved": "26%"}, "mean bond length": {"bar": "missed, with an error in a change of 2.7% among films, against a bar of 2% and 22% for predicting no change", "least_change_taken_as_resolved": "4%"}, "mean coordination number": {"bar": "missed, with an error in a change of 13% (15% among films), against a bar of 10% and 69% for predicting no change", "least_change_taken_as_resolved": "17%"}}}, "atoms_in_the_cell": {"O": 68, "Te": 22, "Ti": 12}, "density_g_per_cm3": 5.076, "mean_coordination": 4.471, "mean_bond_length_angstrom": 1.942, "formation_energy_ev_per_atom": -1.874, "static_dielectric_constant": 36.09, "refractive_index": 2.289, "tauc_gap_ev": 3.548, "electronic_dielectric_constant": 4.913, "hse06_gap_between_levels_at_gamma_ev": 3.508, "failures": ["It gave no elastic constants. They came out unstable, which this method's noise can cause."], "structure_from_the_learned_potential": {"cubic_cell_side_angstrom": 11.276, "positions_angstrom": {"O": [[4.897, 5.888, 5.479], [0.66, 10.101, 4.934], [6.044, 7.639, 4.159], [10.166, 3.365, 2.828], [11.118, 10.872, 2.552], [8.595, 7.414, 1.253], [8.193, 5.236, 3.485], [0.674, 7.311, 9.146], [9.633, 3.979, 5.596], [7.494, 9.501, 8.164], [2.95, 7.53, 10.78], [9.383, 10.618, 5.828], [8.878, 8.16, 4.024], [5.864, 1.854, 7.115], [4.103, 3.108, 8.5], [3.694, 4.134, 0.558], [5.398, 5.043, 2.767], [0.228, 8.38, 6.702], [0.228, 6.173, 0.195], [0.845, 1.897, 1.811], [3.311, 5.638, 7.72], [7.684, 6.146, 5.754], [4.272, 11.029, 7.507], [9.813, 1.777, 7.089], [10.026, 9.486, 11.166], [4.493, 10.858, 2.047], [1.094, 0.034, 7.401], [8.409, 0.149, 10.094], [6.556, 4.576, 0.242], [5.659, 7.323, 0.518], [1.191, 3.251, 10.964], [9.962, 6.209, 7.131], [7.078, 10.272, 3.544], [4.211, 0.991, 5.105], [10.112, 10.17, 8.343], [1.588, 4.626, 2.264], [5.701, 1.604, 3.399], [2.384, 0.157, 3.613], [3.033, 0.665, 9.787], [0.322, 4.7, 8.638], [7.564, 1.234, 5.201], [3.39, 1.569, 1.208], [2.024, 10.332, 0.817], [4.703, 9.837, 11.059], [1.111, 4.359, 5.022], [1.672, 9.717, 9.41], [9.161, 7.578, 9.517], [1.929, 7.194, 2.133], [3.103, 2.88, 3.269], [7.475, 2.859, 2.271], [5.726, 0.817, 9.79], [5.622, 8.091, 6.85], [4.066, 8.389, 2.097], [9.242, 4.953, 9.742], [9.303, 2.681, 0.189], [6.334, 3.812, 5.065], [1.485, 2.331, 8.454], [0.015, 1.731, 4.742], [7.937, 2.568, 9.116], [3.698, 3.555, 5.847], [9.106, 0.893, 2.745], [3.091, 8.438, 7.1], [6.342, 6.971, 9.09], [6.965, 0.221, 1.141], [7.282, 8.881, 10.693], [2.556, 7.106, 5.079], [4.321, 9.553, 4.928], [11.002, 8.273, 2.209]], "Te": [[0.315, 6.18, 2.038], [4.739, 4.58, 7.176], [1.171, 0.4, 9.278], [1.325, 9.882, 3.097], [8.366, 0.583, 6.852], [7.383, 8.896, 4.838], [9.456, 5.921, 5.226], [5.401, 3.661, 1.354], [1.141, 8.37, 10.681], [5.675, 9.25, 1.303], [3.247, 10.803, 5.905], [7.5, 6.929, 10.77], [8.772, 4.146, 1.847], [3.674, 6.776, 1.148], [1.936, 3.976, 9.348], [5.814, 8.753, 8.637], [1.725, 7.143, 6.851], [7.263, 1.456, 10.8], [11.207, 3.002, 6.118], [9.378, 9.103, 1.685], [9.682, 3.116, 9.648], [2.845, 4.496, 4.253]], "Ti": [[6.427, 5.513, 4.314], [5.875, 2.094, 5.291], [10.341, 6.273, 8.877], [7.365, 0.755, 2.841], [3.456, 11.154, 0.318], [8.921, 9.646, 9.574], [2.11, 3.072, 1.308], [3.913, 1.024, 3.026], [11.098, 10.111, 6.559], [10.8, 1.545, 2.96], [4.369, 7.773, 5.564], [4.668, 1.343, 8.437]]}}, "structure_relaxed_by_dft": {"cubic_cell_side_angstrom": 11.35, "positions_angstrom": {"O": [[4.989, 5.917, 5.614], [0.567, 10.26, 4.945], [6.077, 7.687, 4.21], [10.225, 3.414, 2.814], [11.189, 11.006, 2.524], [8.632, 7.464, 1.189], [8.268, 5.272, 3.538], [0.647, 7.327, 9.247], [9.722, 4.035, 5.582], [7.576, 9.585, 8.207], [2.957, 7.597, 10.826], [9.436, 10.725, 5.886], [8.869, 8.273, 3.91], [5.886, 1.869, 7.149], [4.098, 3.047, 8.553], [3.705, 4.175, 0.679], [5.458, 5.061, 2.854], [0.393, 8.503, 6.745], [0.212, 6.071, 0.311], [0.867, 1.952, 1.912], [3.139, 5.382, 7.586], [7.785, 6.226, 5.796], [4.284, 11.108, 7.514], [9.81, 1.845, 7.072], [10.108, 9.483, 11.194], [4.552, 10.945, 2.063], [1.086, 0.06, 7.463], [8.467, 0.11, 10.199], [6.535, 4.685, 0.287], [5.714, 7.439, 0.5], [1.236, 3.262, 11.092], [10.125, 6.245, 7.111], [7.028, 10.372, 3.571], [4.266, 0.895, 5.092], [10.209, 10.206, 8.384], [1.651, 4.648, 2.427], [5.709, 1.686, 3.434], [2.4, 0.131, 3.635], [3.044, 0.63, 9.83], [0.303, 4.72, 8.806], [7.542, 1.245, 5.208], [3.407, 1.571, 1.227], [2.052, 10.423, 0.745], [4.775, 9.945, 11.148], [1.217, 4.302, 5.149], [1.632, 9.758, 9.436], [9.213, 7.624, 9.503], [1.98, 7.246, 2.108], [3.128, 2.855, 3.307], [7.532, 2.895, 2.267], [5.791, 0.829, 9.852], [5.706, 8.243, 6.877], [4.103, 8.486, 2.056], [9.231, 4.992, 9.684], [9.397, 2.822, 0.205], [6.49, 3.854, 5.126], [1.447, 2.35, 8.576], [11.35, 1.789, 4.779], [7.99, 2.556, 9.21], [3.987, 3.432, 5.799], [9.139, 0.921, 2.847], [3.22, 8.244, 7.26], [6.336, 7.077, 9.134], [7.009, 0.252, 1.192], [7.35, 8.941, 10.712], [2.581, 7.165, 5.133], [4.291, 9.559, 4.984], [11.051, 8.324, 2.176]], "Te": [[0.366, 6.238, 2.121], [4.74, 4.512, 7.232], [1.184, 0.394, 9.336], [1.254, 9.998, 3.165], [8.377, 0.625, 6.828], [7.417, 8.975, 4.813], [9.533, 5.954, 5.233], [5.445, 3.719, 1.404], [1.135, 8.437, 10.715], [5.718, 9.36, 1.32], [3.273, 10.851, 5.917], [7.481, 7.001, 10.823], [8.817, 4.191, 1.86], [3.703, 6.88, 1.109], [1.917, 3.985, 9.452], [5.885, 8.866, 8.67], [1.754, 7.114, 6.886], [7.323, 1.418, 10.879], [11.236, 3.018, 6.179], [9.426, 9.129, 1.639], [9.709, 3.168, 9.717], [2.851, 4.478, 4.238]], "Ti": [[6.499, 5.553, 4.391], [5.829, 2.192, 5.324], [10.367, 6.318, 8.892], [7.393, 0.8, 2.91], [3.483, 11.248, 0.294], [8.995, 9.687, 9.608], [2.148, 3.081, 1.354], [3.951, 1.006, 3.05], [11.163, 10.188, 6.643], [10.843, 1.59, 3.002], [4.422, 7.776, 5.652], [4.722, 1.325, 8.477]]}}, "run_times": ["melt and quench on the learned potential PET-MAD-S 1.6 (with VASP's single points, to correct its pressure), 6 runs (99 to 102 atoms): 7,966 to 10,055 s each on 4 vCPUs (AMD EPYC).", "r²SCAN+rVV10 relaxation in VASP, 6 runs (99 to 102 atoms): 370 to 1,433 s each on 16 vCPUs (AMD EPYC, Intel Xeon).", "r²SCAN response to a field in VASP, 4 runs (99 to 102 atoms): 951 to 2,099 s each on 16 vCPUs (AMD EPYC, Intel Xeon).", "r²SCAN+rVV10 force constants in VASP, 4 runs (99 to 102 atoms): 541 to 731 s each on 16 vCPUs (AMD EPYC, Intel Xeon).", "r²SCAN+rVV10 elastic constants in VASP, 5 runs (99 to 102 atoms): 797 to 1,343 s each on 16 vCPUs (AMD EPYC, Intel Xeon).", "HSE06 levels in VASP, 4 runs (99 to 102 atoms): 239 to 387 s each on 16 vCPUs (AMD EPYC, Intel Xeon).", "r²SCAN optical spectrum in VASP, 4 runs (99 to 102 atoms): 580 to 904 s each on 16 vCPUs (AMD EPYC, Intel Xeon).", "r²SCAN+rVV10 elastic constants in VASP, with no result: 877 s on 16 vCPUs (AMD EPYC)."]}